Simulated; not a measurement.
{"formula": "Hg2PuO5", "space_group": "C2/c", "property": "orbital make-up of the electronic states", "method": {"name": "r²SCAN, with Löwdin's projections of the states", "program": "our DFT code", "known_error": "In our tests on 61 crystals, our DFT code and VASP agreed within 0.05 eV on a centre and 1 point on a share nine times in ten, but another choice of orbitals often changes a share by 10 to 60% of itself, and typically moves a centre by 0.1 eV, or by 0.3 for an early metal's d and 0.7 for a metal's p."}, "notes": ["Our DFT code projects the states on free atoms' orbitals, made orthogonal by Löwdin's method, and our own script averages over energy, so counts and shares are approximate.", "A shell's centre is the mean energy of the middle 80% of its filled states, over all its element's atoms, and its marks are the means around their 10% and 90% points. Its count includes its share of the bonds, so a formally empty shell has one too.", "What a shell has below the lowest energy that is counted, as in the 2s bands of N, O and F, is left out, so its count can be short.", "Energies are from the valence-band top, and states are counted down to −12 eV, or −17 for Hg 5d. A shell may have gaps between its marks, so its centre is a mean and needn't be a level. Weight in a distant band can pull a mark far out, and the centre too.", "In reality the 5f states of Pu are much changed by spin–orbit coupling and by correlation, which are left out, so their figures are only a rough guide.", "The shares of the highest filled and the lowest empty state are means over any states that are degenerate with them. Those within 0.3 eV can differ, since a flatter band nearby can outweigh that state.", "The rest of the states lies in shells that aren't named, such as most elements' outer s, or in no orbital, as between the atoms. Most metals' empty p shells aren't projected on, so their neighbours' counts and shares take in part of that weight.", "The d shell of Pu is wide enough to take in part of the neighbours' states, so its weight in the filled states can be too high.", "These states are calculated without spin–orbit coupling, which would split Hg 5d.", "The remaining notes are on the crystal's structure and ground state.", "A partly filled 5f shell has several states in r²SCAN, and a calculation can end in one that is up to 0.1 eV per atom above the lowest, with another gap and another ranking of the magnetic orders.", "r²SCAN puts the filled 5f levels of plutonium too high and the empty ones too low, so the real gap may be much wider than r²SCAN's, as it was by 1.5 to 2 eV in our tests of three dioxides.", "r²SCAN can choose the wrong magnetic order, or give one to a crystal that really has none."], "caution": "The crystal's structure or ground state is in some doubt; see the notes after the results.", "structure": {"cell": {"a": 12.223, "b": 5.059, "c": 8.562, "beta": 108.41}, "sites": [["Hg", "8f", 0.1674, 0.3876, 0.3073], ["Pu", "4a", 0, 0, 0], ["O", "4e", 0, 0.2263, 0.25], ["O", "8f", 0.0819, 0.2671, 0.9551], ["O", "8f", 0.1603, 0.1728, 0.6443]], "relaxed_in": "r²SCAN", "starting_structure": "a calculated one from the Alexandria database"}, "values": {"filled_shells": {"Hg 5d": {"electrons_per_atom": 9.8, "centre_eV": -5.66, "lower_mark_eV": -6.7, "upper_mark_eV": -3.3}, "Pu 6d": {"electrons_per_atom": 1.6, "centre_eV": -4.03, "lower_mark_eV": -6.1, "upper_mark_eV": -2.0}, "Pu 5f": {"electrons_per_atom": 4.9, "centre_eV": -1.76, "lower_mark_eV": -3.7, "upper_mark_eV": -0.2}, "O 2p": {"electrons_per_atom": 4.6, "centre_eV": -2.84, "lower_mark_eV": -5.7, "upper_mark_eV": -1.0}}, "shares_within_0.3_eV_of_the_valence_band_top_percent": {"Pu 5f": 70, "O 2p": 21, "Hg 5d": 1, "the rest": 8}, "shares_within_0.3_eV_of_the_conduction_band_bottom_percent": {"Pu 5f": 79, "O 2p": 14, "Hg 5d": 1, "the rest": 6}, "shares_of_the_highest_filled_state_percent": {"Pu 5f": 66, "O 2p": 27, "Hg 5d": 1, "the rest": 6}, "shares_of_the_lowest_empty_state_percent": {"Pu 5f": 80, "O 2p": 14, "Hg 5d": 1, "the rest": 5}, "other_spins_edge_below_the_valence_band_top_eV": 0.44, "other_spins_edge_above_the_conduction_band_bottom_eV": 0.48, "top_and_bottom_have_opposite_spins": false}, "ground_state": {"method": "r²SCAN", "program": "our DFT code", "energy_above_hull_meV_per_atom": 82, "magnetic_order": "ferromagnetic"}, "notes_on_the_results": {"notes": ["The remaining notes are on the crystal's structure and ground state.", "The ground state's moments on plutonium are the spins alone, without the orbital moments that spin–orbit coupling brings. The real moments on plutonium, and their order, may be quite different, or they may vanish."]}, "run_times": {"this_property": ["Our DFT code, r²SCAN single point with density of states (16 atoms, 108 k-points, 1,008-point k-mesh for the density of states, spin-polarised): 1.7 min on 16 vCPUs (Intel Xeon)."]}}